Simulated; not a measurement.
{"formula": "CeMg", "space_group": "P4/mmm", "property": "a calculation that gave no result", "of": {"calculation": "magnetocrystalline anisotropy", "settings": {"functional": "r2SCAN", "self-consistent": false}}, "method": {"name": "magnetocrystalline anisotropy, for the crystal as relaxed in r²SCAN", "program": "dft"}, "notes": ["The remaining notes are on the crystal's structure and ground state.", "r²SCAN leaves the 4f electron of trivalent Ce at the Fermi level, which can make an insulator a metal. A partly filled 4f shell has several states in r²SCAN, and a calculation can end in one that is up to 0.1 eV per atom above the lowest.", "r²SCAN can give a metal moments that are too large, or that the real one lacks, and can choose the wrong order."], "caution": "The crystal's structure or ground state is in some doubt; see the notes after the results.", "structure": {"cell": {"a": 3.826, "c": 4.101}, "sites": [["Ce", "1a", 0, 0, 0], ["Mg", "1d", 0.5, 0.5, 0.5]], "relaxed_in": "r²SCAN", "starting_structure": "a calculated one from the Materials Project"}, "ground_state": {"method": "r²SCAN", "program": "dft", "energy_above_hull_meV_per_atom": 30, "magnetic_order": "antiferromagnetic"}, "notes_on_the_results": {"notes": ["The anisotropy is not settled, since the spins' response to spin–orbit coupling could not be solved.", "The remaining notes are on the crystal's structure and ground state.", "The crystal's relaxation began in space group Pm-3m with 2 atoms in the primitive cell, and didn't keep that symmetry.", "Another structure of this formula, one from the Materials Project in space group C2/m, lies 7 meV per atom below the crystal."]}, "run_times": {"this_calculation": ["r²SCAN single point with force-theorem magnetic anisotropy, stopped by an error (4 atoms, 432 k-points, spin-polarised): 17 s on 16 vCPUs (AMD EPYC)."]}}